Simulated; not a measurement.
{"material": "P6₃/mcm Nb₅N₆(10-10) on I4/mmm TiAl₃(112)", "family": "joints between two conductors", "design": {"substrate": "TiAl3", "film": "Nb5N6", "fit": 1}, "method": "One abrupt interface between two stoichiometric slabs in vacuum, at 0 K, with the film strained to the substrate. Indices are on the axes of each space group's standard setting. Each crystal was relaxed beforehand in r²SCAN+rVV10 in VASP. The learned potential PET-MAD ranked its faces and endings, and with D3 chose the arrangement, and but for magnetic metals and some other magnets set the film's thinning and inner displacements and each slab's far face, which DFT holds as they are. r²SCAN+rVV10 in our DFT code (PAW, 480 eV, dipole correction) relaxed up to 6 Å on each side of the interface, and the same atoms of each slab alone, for up to three pairs of endings. The values are those of the pair with the highest work of separation less the cost of its two cuts, which is the potential's less what the bare slabs gain in DFT.", "check_against_measurements": {"summary": "The works were compared with published values for 30 pairs. The 6 pairs of solid elements, whose values rest on estimated surface energies, were 0.27 J/m² off (root mean square), but the 24 of a metal on a carbide, nitride or boride, mostly measured as liquid drops and then raised by 28% (the median by which the solid metals' calculated surface energies exceed their liquids' measured surface tensions), were 1.3 J/m² too high on average, and their differences hardly beat predicting none (1.15 against 1.26 J/m²). The work functions of 41 faces, nearly all of elements, were 0.31 eV off, and 0.11 eV too low on average. Works between other compounds, and the distance, are unchecked. About a fifth of the library was added after this comparison: most of its magnets, ordered alloys and semimetals, every crystal of over 24 atoms, and those with Pr, Nd or a noble gas.", "properties": {"work of separation": {"bar": "missed, with an error in a change of 1.18 J/m², against a bar of 0.45 and 1.44 for predicting no change", "least_change_taken_as_resolved": "1.45 J/m²"}, "contact potential": {"bar": "missed, with an error in a change of 0.41 eV, against a bar of 0.30 and 0.82 for predicting no change", "least_change_taken_as_resolved": "0.45 eV"}}}, "warnings": ["Nothing tests how far the two crystals would react in time, or whether this interface could be grown. Other faces, endings or oxygen contents can give very different values."], "substrate": {"formula": "TiAl3", "space_group": "I4/mmm", "lattice_lengths_A": [3.816, 3.816, 8.548], "face": "(112)", "cells_in_the_ending": 1, "outer_planes_before_relaxing": "TiAl₃, TiAl₃ at 2.3 Å", "on_the_relaxed_bare_face": "each element's outermost atom lies at a depth of 0.0 Å for Al and 0.2 Å for Ti", "bare_work_function_eV": 4.22}, "film": {"formula": "Nb5N6", "space_group": "P6_3/mcm", "lattice_lengths_A": [5.2, 5.2, 10.387], "face": "(10-10)", "cells_in_the_ending": 1, "outer_planes_before_relaxing": "Nb₄N₄, Nb₄N₄ at 1.5 Å", "on_the_relaxed_bare_face": "each element's outermost atom lies at a depth of 0.0 Å for N and 0.1 Å for Nb", "note": "The lattice lengths are the unstrained crystal's, and the bare levels the strained film's.", "bare_work_function_eV": 3.58}, "fit": "1 cell of Nb₅N₆(10-10) on 2 of TiAl₃(112), with [1-210] along [1-10], in 54.5 Å² and 114 atoms; the film is strained by +3.8% and −2.7% in the plane and +0.1% along its normal", "values": {"work_of_separation_J_per_m2": 3.29, "shortest_distance_across_A": 2.03, "contact_potential_eV": -0.64}, "standard_errors": {}, "definitions": {"work_of_separation_J_per_m2": "The energy to part the interface into two relaxed slabs, with the film still strained.", "shortest_distance_across_A": "The shortest distance between an atom of the substrate and one of the film.", "contact_potential_eV": "The film's work function less the substrate's, on the bare faces that join."}, "search": ["the learned potential PET-MAD, with D3's dispersion, relaxed 30 placings of 3 pairs of endings, and has a work of separation of 3.34 J/m² for this one", "TiAl₃ ends, before relaxing and in one cell of its face, in TiAl₃, TiAl₃ at 2.3 Å", "Nb₅N₆ ends, before relaxing and in one cell of its face, in Nb₄N₄, Nb₄N₄ at 1.5 Å"], "other_endings": ["in the same DFT with Nb₅N₆ ending in Nb₂N₄, Nb₄N₄ at 1.5 Å, Nb₄N₄ at 3.0 Å, which ranks 0.36 J/m² behind: contact potential −0.40 eV and work of separation 2.91 J/m², with a bare work function of 3.82 eV for Nb₅N₆ and N–Al nearest across (its joined cell's furthest atom, of Al, moved 0.45 Å)", "in the same DFT with Nb₅N₆ ending in NbN₂, Nb₄N₄ at 1.5 Å, Nb₄N₄ at 3.0 Å (the cut goes through a plane of Nb₂N₄, and leaves it partly filled, with NbN₂), which ranks 0.64 J/m² behind: contact potential −0.15 eV and work of separation 2.51 J/m², with a bare work function of 4.07 eV for Nb₅N₆ and N–Ti nearest across (its joined cell's furthest atom, of Ti, moved 0.81 Å)"], "bonding": "shortest distance across 2.03 Å (N–Al, the film's atom first); contacts within 1.17 times their covalent radii and 0.7 Å of both atoms' shortest: N–Al 3.7 per nm² at 2.03–2.09 Å, N–Ti 1.8 per nm² at 2.12 Å, Nb–Al 11.0 per nm² at 2.68–3.19 Å, Nb–Ti 3.7 per nm² at 2.87–2.90 Å", "structure": {"cell_A": [[0.0, 5.396, 0.0], [-10.109, 0.0, 0.0], [0.0, 0.0, 40.32]], "symbols": "Ti Al Al Al Ti Al Al Al Ti Al Al Al Ti Al Al Al Ti Al Al Al Ti Al Al Al Ti Al Al Al Ti Al Al Al Ti Al Al Al Ti Al Al Al Ti Al Al Al Ti Al Al Al Nb Nb N N N N Nb Nb Nb Nb N N N N N N N N Nb Nb Nb Nb Nb Nb N N N N Nb Nb Nb Nb N N N N N N N N Nb Nb Nb Nb Nb Nb N N N N Nb Nb Nb Nb N N N N N N N N Nb Nb Nb Nb", "substrate_atoms": 48, "positions_from_the_learned_potential_A": [[-2.14, 2.7, 7.51], [-2.33, 0.0, 7.41], [-4.74, 1.39, 7.46], [-4.74, 4.01, 7.46], [-0.73, 0.0, 9.7], [-0.69, 2.7, 9.77], [-3.24, 4.05, 9.73], [-3.25, 1.35, 9.73], [-4.32, 2.7, 12.01], [-4.32, 5.4, 12.01], [-1.79, 1.35, 12.01], [-1.79, 4.05, 12.01], [-2.88, 0.0, 14.29], [-2.88, 2.7, 14.29], [-0.35, 4.05, 14.29], [-0.35, 1.35, 14.29], [-1.44, 2.67, 16.56], [-1.42, 5.37, 16.57], [-3.96, 1.37, 16.56], [-3.96, 4.06, 16.5], [-5.02, 5.31, 18.68], [-5.04, 2.58, 19.09], [-2.53, 3.93, 18.7], [-2.57, 1.18, 18.84], [-7.2, 2.7, 7.51], [-7.39, 0.0, 7.41], [-9.79, 1.39, 7.46], [-9.79, 4.01, 7.46], [-5.78, 0.0, 9.7], [-5.75, 2.7, 9.77], [-8.3, 4.05, 9.73], [-8.3, 1.35, 9.73], [-9.38, 2.7, 12.01], [-9.38, 5.4, 12.01], [-6.85, 1.35, 12.01], [-6.85, 4.05, 12.01], [-7.93, 0.0, 14.29], [-7.93, 2.7, 14.29], [-5.41, 4.05, 14.29], [-5.41, 1.35, 14.29], [-6.46, 2.74, 16.63], [-6.5, 0.03, 16.52], [-9.02, 1.32, 16.56], [-8.99, 4.0, 16.64], [-0.03, 5.17, 18.98], [-0.13, 2.44, 18.8], [-7.46, 4.19, 19.03], [-7.61, 1.44, 18.78], [-3.82, 4.21, 32.91], [-8.87, 2.82, 32.91], [-7.59, 4.29, 32.91], [-5.09, 2.74, 32.9], [-2.54, 2.73, 32.91], [-0.04, 4.29, 32.9], [-3.81, 1.66, 31.58], [-8.87, 5.36, 31.57], [-1.29, 3.51, 31.61], [-6.34, 3.52, 31.61], [-7.58, 1.76, 31.54], [-2.52, 5.27, 31.54], [-0.05, 1.76, 31.55], [-5.1, 5.27, 31.54], [-5.09, 2.54, 30.07], [-0.04, 4.48, 30.07], [-2.53, 2.54, 30.07], [-7.59, 4.48, 30.07], [-1.28, 0.82, 30.03], [-6.34, 0.81, 30.03], [-8.87, 2.67, 29.99], [-3.81, 4.36, 29.99], [-3.81, 1.73, 28.52], [-8.87, 5.29, 28.52], [-7.56, 1.68, 28.54], [-5.12, 5.35, 28.54], [-2.51, 5.35, 28.54], [-0.06, 1.69, 28.54], [-3.82, 4.38, 27.08], [-8.87, 2.64, 27.08], [-1.28, 0.82, 27.02], [-6.34, 0.82, 27.01], [-7.57, 4.45, 27.01], [-2.51, 2.58, 27.01], [-0.07, 4.44, 27.01], [-5.11, 2.58, 27.01], [-5.12, 5.28, 25.58], [-0.06, 1.75, 25.58], [-2.51, 5.28, 25.58], [-7.57, 1.75, 25.58], [-1.29, 3.51, 25.54], [-6.35, 3.51, 25.55], [-8.87, 5.35, 25.5], [-3.81, 1.68, 25.51], [-3.83, 4.44, 24.08], [-8.87, 2.59, 24.07], [-7.59, 4.38, 24.05], [-5.1, 2.64, 24.07], [-2.51, 2.67, 24.04], [-0.06, 4.39, 24.04], [-3.82, 1.64, 22.6], [-8.86, 5.38, 22.55], [-1.26, 3.53, 22.51], [-6.37, 3.46, 22.57], [-7.57, 1.73, 22.49], [-2.55, 5.24, 22.5], [-0.04, 1.77, 22.52], [-5.12, 5.25, 22.52], [-5.16, 2.55, 21.11], [-0.11, 4.52, 21.01], [-2.48, 2.55, 21.06], [-7.52, 4.4, 21.09], [-1.3, 0.85, 21.26], [-6.31, 0.75, 21.11], [-8.87, 2.81, 21.05], [-3.88, 4.2, 21.07]], "relaxed_positions_A": [[-2.14, 2.7, 7.51], [-2.33, 0.0, 7.41], [-4.74, 1.39, 7.46], [-4.74, 4.01, 7.46], [-0.73, 0.0, 9.7], [-0.69, 2.7, 9.77], [-3.24, 4.05, 9.73], [-3.25, 1.35, 9.73], [-4.32, 2.7, 12.01], [-4.32, 5.4, 12.01], [-1.79, 1.35, 12.01], [-1.79, 4.05, 12.01], [-2.88, 0.0, 14.29], [-2.88, 2.7, 14.29], [-0.35, 4.05, 14.29], [-0.35, 1.35, 14.29], [-1.45, 2.7, 16.57], [-1.43, 5.39, 16.58], [-3.96, 1.37, 16.57], [-3.96, 4.06, 16.51], [-5.02, 5.31, 18.73], [-5.03, 2.56, 19.17], [-2.53, 3.97, 18.7], [-2.56, 1.23, 18.83], [-7.2, 2.7, 7.51], [-7.39, 0.0, 7.41], [-9.79, 1.39, 7.46], [-9.79, 4.01, 7.46], [-5.78, 0.0, 9.7], [-5.75, 2.7, 9.77], [-8.3, 4.05, 9.73], [-8.3, 1.35, 9.73], [-9.38, 2.7, 12.01], [-9.38, 5.4, 12.01], [-6.85, 1.35, 12.01], [-6.85, 4.05, 12.01], [-7.93, 0.0, 14.29], [-7.93, 2.7, 14.29], [-5.41, 4.05, 14.29], [-5.41, 1.35, 14.29], [-6.46, 2.72, 16.65], [-6.5, 0.02, 16.54], [-9.02, 1.33, 16.57], [-8.99, 4.01, 16.65], [-0.02, 5.18, 19.04], [-0.08, 2.46, 18.82], [-7.47, 4.16, 19.09], [-7.61, 1.4, 18.81], [-3.82, 4.21, 32.98], [-8.87, 2.82, 32.98], [-7.59, 4.29, 32.97], [-5.09, 2.73, 32.97], [-2.54, 2.73, 32.98], [-0.04, 4.29, 32.97], [-3.82, 1.66, 31.64], [-8.87, 5.36, 31.64], [-1.29, 3.51, 31.68], [-6.34, 3.52, 31.68], [-7.58, 1.76, 31.61], [-2.53, 5.27, 31.61], [-0.05, 1.76, 31.61], [-5.1, 5.27, 31.61], [-5.1, 2.54, 30.14], [-0.04, 4.48, 30.14], [-2.54, 2.54, 30.14], [-7.59, 4.48, 30.14], [-1.29, 0.81, 30.1], [-6.35, 0.81, 30.1], [-8.87, 2.67, 30.06], [-3.81, 4.36, 30.06], [-3.82, 1.73, 28.59], [-8.87, 5.29, 28.59], [-7.57, 1.68, 28.61], [-5.12, 5.35, 28.61], [-2.51, 5.35, 28.61], [-0.06, 1.69, 28.61], [-3.82, 4.38, 27.15], [-8.87, 2.64, 27.15], [-1.29, 0.82, 27.09], [-6.34, 0.82, 27.08], [-7.57, 4.45, 27.07], [-2.51, 2.58, 27.08], [-0.07, 4.44, 27.08], [-5.12, 2.58, 27.08], [-5.13, 5.28, 25.64], [-0.07, 1.75, 25.64], [-2.51, 5.28, 25.64], [-7.56, 1.75, 25.64], [-1.3, 3.51, 25.59], [-6.34, 3.51, 25.62], [-8.88, 5.35, 25.56], [-3.81, 1.67, 25.56], [-3.82, 4.44, 24.13], [-8.88, 2.58, 24.12], [-7.59, 4.37, 24.12], [-5.11, 2.63, 24.14], [-2.51, 2.66, 24.11], [-0.07, 4.39, 24.1], [-3.83, 1.63, 22.67], [-8.86, 5.4, 22.62], [-1.25, 3.53, 22.52], [-6.38, 3.44, 22.62], [-7.57, 1.73, 22.59], [-2.56, 5.27, 22.58], [-0.03, 1.76, 22.6], [-5.11, 5.23, 22.6], [-5.17, 2.54, 21.19], [-0.09, 4.56, 21.07], [-2.51, 2.52, 21.13], [-7.5, 4.42, 21.16], [-1.31, 0.88, 21.31], [-6.3, 0.72, 21.17], [-8.88, 2.82, 21.12], [-3.86, 4.19, 21.14]], "largest_force_eV_per_A": 0.055}, "run_times": ["structure search with the learned potential PET-MAD and D3 (114 atoms): 233 s on 16 vCPUs (Intel Xeon).", "r²SCAN+rVV10 relaxation of a slab in our DFT code, 7 runs (48 to 114 atoms): 63 to 608 s each on 16 vCPUs (Intel Xeon).", "r²SCAN+rVV10 single point of a slab in our DFT code, 7 runs (48 to 114 atoms): 36 to 239 s each on 16 vCPUs (Intel Xeon)."]}